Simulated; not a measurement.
{"formula": "Sr2Ag3Al", "space_group": "Cm", "property": "orbital make-up of the electronic states", "method": {"name": "r²SCAN, with Löwdin's projections of the states", "program": "our DFT code", "known_error": "In our tests on 61 crystals, our DFT code and VASP agreed within 0.05 eV on a centre and 1 point on a share nine times in ten, but another choice of orbitals often changes a share by 10 to 60% of itself, and typically moves a centre by 0.1 eV, or by 0.3 for an early metal's d and 0.7 for a metal's p."}, "notes": ["Our DFT code projects the states on free atoms' orbitals, made orthogonal by Löwdin's method, and our own script averages over energy, so counts and shares are approximate.", "A shell's centre is the mean energy of the middle 80% of its filled states, over all its element's atoms, and its marks are the means around their 10% and 90% points. Its count includes its share of the bonds, so a formally empty shell has one too.", "Energies are from the Fermi level, and states are counted down to −12 eV, or −17 for Al 3p. A shell may have gaps between its marks, so its centre is a mean and needn't be a level. Weight in a distant band can pull a mark far out, and the centre too.", "Densities of states are of both spins, and are converged to about 5%, except beside narrow peaks and in dips. Those at the Fermi level are averaged over about 0.1 eV, so beside a steep edge they take in its tail.", "The rest of the states lies in shells that aren't named, such as most elements' outer s, or in no orbital, as between the atoms. Most metals' empty p shells aren't projected on, so their neighbours' counts and shares take in part of that weight.", "The empty d shell of Sr is projected on for the shares, and not for the counts.", "The d shell of Sr is wide enough to take in part of the neighbours' states, so its weight at the Fermi level can be too high."], "values": {"filled_shells": {"Ag 4d": {"electrons_per_atom": 9.9, "centre_eV": -4.97, "lower_mark_eV": -5.5, "upper_mark_eV": -4.2}, "Al 3p": {"electrons_per_atom": 3.0, "centre_eV": -1.76, "lower_mark_eV": -4.9, "upper_mark_eV": -0.2}}, "states_at_the_fermi_level_per_eV_per_atom": 0.61, "mean_states_per_eV_per_atom_in_ranges_from_the_fermi_level": {"−1.5 to 0 eV": 0.41, "−0.3 to 0 eV": 0.59, "0 to 0.3 eV": 0.51, "0 to 1.5 eV": 0.52}, "shares_at_the_fermi_level_percent": {"Al 3p": 39, "Sr 4d": 34, "Ag 4d": 4, "the rest": 24}, "states_at_the_fermi_level_per_eV_per_atom_of_its_element": {"Sr 4d": 0.61, "Ag 4d": 0.048, "Al 3p": 1.4}}, "structure": {"cell": {"a": 11.052, "b": 4.834, "c": 7.824, "beta": 133.27}, "sites": [["Sr", "2a", 0, 0, 0], ["Sr", "2a", 0.1042, 0, 0.6074], ["Ag", "2a", 0.3757, 0, 0.564], ["Ag", "2a", 0.4041, 0, 0.205], ["Ag", "2a", 0.7127, 0, 0.0377], ["Al", "2a", 0.7243, 0, 0.4046]], "relaxed_in": "r²SCAN", "starting_structure": "a calculated one from the Alexandria database"}, "ground_state": {"method": "r²SCAN", "program": "our DFT code", "energy_above_hull_meV_per_atom": 25, "magnetic_order": "none"}, "notes_on_the_results": {"notes": ["Within 1.5 eV of the Fermi level the density of states, per eV and atom and averaged over about 0.1 eV, is highest (0.71) at +1.40 eV. Within 1.5 eV of the Fermi level it is lowest (0.23) at −1.00 eV."]}, "run_times": {"this_property": ["Our DFT code, r²SCAN single point with density of states, 2 runs (6 atoms, 9×9×9 k-mesh, 16×16×16 k-mesh for the density of states): 87 s each on 16 vCPUs (AMD EPYC).", "Of these, the runs added for the analysis of the shells (methods run: r²SCAN) used 23 vCPU-minutes.", "Of these, the runs added for the analysis of the Fermi level (methods run: r²SCAN) used 23 vCPU-minutes.", "A calculation may also rest on runs that weren't added for it."]}}